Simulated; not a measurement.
{"formula": "Ta4VFe3", "space_group": "Pmmm", "property": "magnetic ground state among collinear orders", "method": {"name": "r²SCAN", "program": "dft", "known_error": "On metals of V to Ni other than oxides and halides in our tests, it told rightly whether a magnet has a net moment or is an antiferromagnet in 82 of 96, made strong magnets' net moments 14% too large on average, and gave moments to 13 of 22 that have no magnetic order. Its competing phases and elements may have used any of our builds. Put on one zero, their energies agreed within 0.13 meV per atom in nine of ten, but about one magnetic run in fifty ended in another state."}, "notes": ["The moments are spins alone, and a site's is that within a sphere whose radius is about 0.4 of its atom's shortest bond.", "A label such as Ta3 counts that element's sites, in the structure's order.", "The values with spin–orbit coupling rest on a further run, with no atom moved and the spins started along c. All the others leave it out.", "r²SCAN puts the magnetic metals Cr, Fe and Co too low in energy beside many of their compounds, so one that has been made can seem unstable, most of all where that element is among its competing phases.", "Plain r²SCAN's moments in the antiferromagnetic metals that we tested were about right where the measured ones are large, but 1 to 2 μB too high where those are about 2 μB or less. Plain r²SCAN also gives moments, small or large, to many metals that have no magnetic order."], "caution": "Some of these results are doubtful; see the notes after them.", "structure": {"cell": {"a": 3.07, "b": 4.338, "c": 8.766}, "sites": [["Ta", "1a", 0, 0, 0], ["Ta", "1c", 0, 0, 0.5], ["Ta", "2r", 0, 0.5, 0.254], ["V", "1f", 0.5, 0.5, 0], ["Fe", "1h", 0.5, 0.5, 0.5], ["Fe", "2s", 0.5, 0, 0.2545]], "relaxed_in": "r²SCAN", "starting_structure": "a calculated one from the Alexandria database"}, "values": {"magnetic_order": "antiferromagnetic", "kind_of_order_is_decided_in_this_method": false, "net_moment_μB_per_formula_unit": 0.0, "site_moments_μB": {"Ta3": [0.04, -0.04], "V": [0.45, -0.45], "Fe1": [1.63, -1.63], "Fe2": [1.47, -1.47]}, "with_spin_orbit": {"sizes_of_spin_moments_μB": {"V": 0.5, "Fe": {"from": 1.48, "to": 1.63}}}, "without_it_on_the_same_k_points": {"sizes_of_spin_moments_μB": {"V": 0.48, "Fe": {"from": 1.47, "to": 1.64}}}, "list_of_orders": [{"order": "parallel spins (0.1 μB on V)", "energy_meV_per_magnetic_atom": 0}, {"order": "the ground state's order (spins opposed in none of the V–V pairs at 3.06 Å, half of the Fe1–Fe2 pairs at 3.09 Å, half of the Fe2–V pairs at 3.10 Å and all of the Fe2–Fe2 pairs at 4.41 Å)", "energy_meV_per_magnetic_atom": 6.6}, {"order": "spins opposed in none of the Fe1–Fe2 pairs at 3.09 Å and all of the Fe2–Fe2 pairs at 4.41 Å (no moment on V)", "energy_meV_per_magnetic_atom": 9.4}, {"order": "spins opposed in all of the V–V pairs at 3.06 Å, none of the Fe1–Fe2 pairs at 3.09 Å, none of the Fe2–V pairs at 3.10 Å and none of the Fe2–Fe2 pairs at 4.41 Å (0.6 μB on V)", "energy_meV_per_magnetic_atom": 21}]}, "ground_state": {"method": "r²SCAN", "program": "dft", "energy_above_hull_meV_per_atom": 79}, "notes_on_the_results": {"notes": ["By their coarse meshes of k-points, the list's energies can be several meV off.", "The magnetic order is undecided, since the lowest states are too close to rank with confidence. One of them has a net moment of 2.9 μB per formula unit, and the values are for another. Spins are opposed in half of the Fe1–Fe2 pairs at 3.06 Å and in none of the Fe1–Fe1 pairs at 3.07 Å. The spins form alternating (012) layers, 3.1 Å apart.", "This is the lowest state found from 24 collinear starts. The list's distances and energies, per Fe, are from rougher runs with fewer k-points, on the structure relaxed from parallel spins. With the two compared states relaxed and with the full k-points, this state lies 3.9 meV per Fe below parallel spins. The list leaves out further states, from +28 up.", "In its magnetic order, a distortion strains the crystal by up to 0.8% and shifts atoms by up to 0.04 Å, which is averaged out in the structure that is given."]}}